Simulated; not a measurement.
{"formula": "AgZn5", "space_group": "Amm2", "property": "orbital make-up of the electronic states", "method": {"name": "r²SCAN, with Löwdin's projections of the states", "program": "our DFT code", "known_error": "In our tests on 61 crystals, our DFT code and VASP agreed within 0.05 eV on a centre and 1 point on a share nine times in ten, but another choice of orbitals often changes a share by 10 to 60% of itself, and typically moves a centre by 0.1 eV, or by 0.3 for an early metal's d and 0.7 for a metal's p."}, "notes": ["Our DFT code projects the states on free atoms' orbitals, made orthogonal by Löwdin's method, and our own script averages over energy, so counts and shares are approximate.", "A shell's centre is the mean energy of the middle 80% of its filled states, over all its element's atoms, and its marks are the means around their 10% and 90% points. Its count includes its share of the bonds, so a formally empty shell has one too.", "In our tests against measurement (in arXiv:1505.05245 and arXiv:2007.11150), r²SCAN put the d states of Zn and Cd 1.6 to 3.2 eV too high.", "Energies are from the Fermi level, and states are counted down to −12 eV, or −17 for Zn 3d. A shell may have gaps between its marks, so its centre is a mean and needn't be a level. Weight in a distant band can pull a mark far out, and the centre too.", "Densities of states are of both spins, and are converged to about 5%, except beside narrow peaks and in dips. Those at the Fermi level are averaged over about 0.1 eV, so beside a steep edge they take in its tail."], "caution": "Some of these results are doubtful; see the notes after them.", "values": {"filled_shells": {"Ag 4d": {"electrons_per_atom": 9.9, "centre_eV": -5.63, "lower_mark_eV": -7.2, "upper_mark_eV": -4.5}, "Zn 3d": {"electrons_per_atom": 10.0, "centre_eV": -7.98, "lower_mark_eV": -8.6, "upper_mark_eV": -7.4}}, "states_at_the_fermi_level_per_eV_per_atom": 0.2, "mean_states_per_eV_per_atom_in_ranges_from_the_fermi_level": {"−1.5 to 0 eV": 0.24, "−0.3 to 0 eV": 0.21, "0 to 0.3 eV": 0.18, "0 to 1.5 eV": 0.21}, "shares_at_the_fermi_level_percent": {"Ag 4d": 2, "Zn 3d": 2, "the rest": 96}, "states_at_the_fermi_level_per_eV_per_atom_of_its_element": {"Ag 4d": 0.027, "Zn 3d": 0.005}}, "structure": {"cell": {"a": 4.332, "b": 2.82, "c": 14.336}, "sites": [["Ag", "2a", 0, 0, 0], ["Zn", "2a", 0, 0, 0.3303], ["Zn", "2a", 0, 0, 0.6675], ["Zn", "2b", 0.5, 0, 0.113], ["Zn", "2b", 0.5, 0, 0.44], ["Zn", "2b", 0.5, 0, 0.7771]], "relaxed_in": "r²SCAN", "starting_structure": "a calculated one from the Alexandria database"}, "ground_state": {"method": "r²SCAN", "program": "our DFT code", "energy_above_hull_meV_per_atom": 8, "magnetic_order": "none"}, "notes_on_the_results": {"notes": ["Within 1.5 eV of the Fermi level the density of states, per eV and atom and averaged over about 0.1 eV, is highest (0.29) at the upper end of that range. Within 1.5 eV of the Fermi level it is lowest (0.18) at +0.20 eV.", "The rest of the states lies in shells that aren't named, such as most elements' outer s, or in no orbital, as between the atoms. At the Fermi level it is so large that the named shells are a poor description. Most metals' empty p shells aren't projected on, so their neighbours' counts and shares take in part of that weight.", "The remaining notes are on the crystal's structure and ground state.", "The crystal lies 8 meV per atom above another structure of this formula, one from OQMD in space group P-62m."]}, "run_times": {"this_property": ["Our DFT code, r²SCAN single point with density of states (6 atoms, 1,352 k-points, 8,640-point k-mesh for the density of states): 43 s on 16 vCPUs (AMD EPYC)."]}}